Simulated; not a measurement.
{"formula": "Rb2IF", "space_group": "P4/nmm", "property": "spin–orbit splittings at the band edges", "method": {"name": "r²SCAN with spin–orbit coupling", "program": "dft", "known_error": "In our tests on 11 semiconductors with no atom heavier than tellurium, r²SCAN's split-off energies were typically 5% under the measured ones (in Carrier and Wei, arXiv:cond-mat/0403409), while its gaps are usually too narrow, and its spin splittings have had only one test against measurement (Sakano et al., arXiv:1205.3005)."}, "notes": ["The bands, and so the gap, were made self-consistent with spin–orbit coupling, with no atom moved.", "The crystal has an inversion, which with time reversal keeps every level twofold, so no band's spins are split.", "The remaining notes are on the crystal's structure and ground state.", "The gap of a halide in r²SCAN+rVV10 is typically 25 to 35% too narrow, by our tests.", "With spin–orbit coupling a gap in r²SCAN+rVV10 is usually too narrow, so it needn't be nearer the real one than the gap without."], "values": {"r²SCAN_gap_without_the_coupling_eV": 4.8, "r²SCAN_gap_with_the_coupling_eV": 4.5, "valence_top_at": "Z", "conduction_bottom_at": "Γ", "valence_spin_splitting_meV": 0, "valence_spin_splitting_coefficient_α_eV_Å": 0, "conduction_spin_splitting_meV": 0, "conduction_spin_splitting_coefficient_α_eV_Å": 0}, "structure": {"origin_choice": 2, "cell": {"a": 5.195, "c": 10.253}, "sites": [["Rb", "2a", 0.75, 0.25, 0], ["Rb", "2c", 0.25, 0.25, 0.3387], ["I", "2c", 0.25, 0.25, 0.7], ["F", "2c", 0.25, 0.25, 0.085]], "relaxed_in": "r²SCAN+rVV10", "starting_structure": "a calculated one from the Alexandria database"}, "ground_state": {"method": "r²SCAN+rVV10", "program": "dft", "energy_above_hull_meV_per_atom": 0, "magnetic_order": "none"}, "notes_on_the_results": {"notes": ["Without the coupling, neither edge is a threefold level that lies clear of the other bands, so no split-off energy is given."]}, "run_times": {"this_property": ["r²SCAN single point, 2 runs (8 atoms): 8 s (36 k-points) and 16 s (150 k-points) on 4 vCPUs (Intel Xeon).", "r²SCAN single point with band energies, 2 runs (8 atoms, 36 k-points): 10 s (bands at 12 k-points) and 25 s (bands at 44 k-points) on 4 vCPUs (Intel Xeon).", "r²SCAN+SOC single point with band energies (8 atoms, 36 k-points, with a search for the band edges over many further k-points): 13 s on 16 vCPUs (Intel Xeon).", "Together these used 7.4 vCPU-minutes."]}}